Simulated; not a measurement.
{"property": "binding energies and charge levels of a defect pair", "host": "α-quartz SiO₂", "formula": "SiO2", "space_group": "P3_221", "defect": "S on a site of O next to an interstitial Cu", "symbol": "S_O–Cu_i", "method": "The defects' values and the gaps are calculated by DFT, and not measured. The main ones are the hybrid HSE06's, with PBE0's and r²SCAN's beside them where those were obtained. The program is the DFT code, a plane-wave PAW code, at 420 eV, with one mean-value k-point in each supercell. In every functional the cell is held at r²SCAN's lattice, and the host's sites and the distances between them are r²SCAN's. At each charge r²SCAN relaxed many starts in the small cell (sites, bonds made or broken, spins and random moves), and the best of those in the main cell. HSE06 then relaxed the best few at the charges that might be stable, with further starts where a carrier might settle on one atom. PBE0, whose gap is wider, relaxed HSE06's lowest states again. Charged cells have Kumagai and Oba's correction (Phys. Rev. B 89, 195205), by our own code, with the static permittivity. Band edges are the perfect crystal's in the same functional, a hybrid's from a coarse mesh plus r²SCAN's change to a fine one, and they aren't shifted to the measured gap. As a check of the size, r²SCAN's lowest structures were relaxed again in the large cell. There is no spin–orbit coupling, dispersion term or vibrational energy. Each run's spin is collinear and fixed. Open shells with no net spin were tried only on dangling bonds in a covalent crystal, or where some moments had turned over by themselves. Holes on separate anions were mostly tried only with parallel spins, so their net spin is undecided.", "known_error": "Against 60 measured levels of pairs, most of them in Si and none a deep one in an oxide, this method's HSE06 missed by 0.09 eV on average and by at most 0.42, so close levels or spins may be in the wrong order, and 14 of the 60 came out metastable or at or beyond a band's edge. Against 18 measured binding energies HSE06 missed by 0.21 eV on average and by at most 0.74, nearly always binding too strongly. Other functionals' values weren't checked against measurements. Levels in wide-gap oxides and nitrides are probably less sure, since they move with the share of exact exchange. The large cell moved about 95% of r²SCAN's levels and bindings by 0.09 eV or less, though it tends to move a layered host's further. Searching 61 defects again, with three times the random moves, found a lower state in HSE06 for 5 of them, by 0.2 to 0.5 eV, and at 7 of 183 stable charges.", "definitions": "The two parts are nearest neighbours of their kinds of site, and an interstitial lies beside its partner or on an atom beside it. A binding energy is the separate parts' energy less the pair's, so it's positive where they attract. At a fixed charge the parts share it in the cheapest way that their counted states allow, which may leave a hole (h⁺) or an electron (e⁻) to the crystal. At a given Fermi level each has its own stable charge, and electrons come and go at that level. A neutral defect is the lowest of its neutral state and its charged ones with their carriers given to the crystal, at the band's edge or self-trapped. Each charge has the lowest sites, shape and spin that were found for it, so a level may join states on unlike sites. Levels are thermodynamic. Stable charges, structures and unlabelled values are HSE06's. A level at or just beyond an edge is of a localised state, and may lie inside the real gap, above all where HSE06's is too narrow. Another functional's values are for the same charges, from its own valence band, and may lie outside its own gap. They're left out where no such state was obtained in it, or its lowest isn't counted. A state isn't counted if a carrier has over 30% of its weight spread on the far half of the atoms, so shallow, hydrogen-like levels are missing, and such a donor or acceptor shows as charged across the gap. Nor is one in which the host breaks down at an extreme charge, by joining its anions with more holes than the parts bring or by further atoms leaving their sites, though most that have a milder charge's shape do count, as do most pairs with v_O at +2. Such states weren't searched in full. A state's energy is its cell's less the perfect cell's, with its electrons exchanged at the valence band's top and no reservoir for its atoms. Its nearest atoms are in Å from its middle. An atom's moment is the spin in its share of the cell, which can be a neighbour's dangling bond's. A small v is a vacancy.", "notes_with_values_in_HSE06_unless_they_name_another_method": ["Some of these results are doubtful; see the notes after them."], "band_gap_eV": {"HSE06": 7.78, "PBE0": 8.55, "r2SCAN": 6.6}, "binding_energies": {"at_fixed_charge": [{"reaction": "S_O(+1) + Cu_i(+1) → S_O–Cu_i(+2)", "binding_eV": {"HSE06": 0.27, "PBE0": 0.27, "r2SCAN": 0.26, "r2SCAN_in_the_large_cell": 0.32}}, {"reaction": "S_O(0) + Cu_i(+1) → S_O–Cu_i(+1)", "binding_eV": {"HSE06": 0.51, "PBE0": 0.51, "r2SCAN": 0.5, "r2SCAN_in_the_large_cell": 0.53}}, {"reaction": "S_O(0) + Cu_i(-1) → S_O–Cu_i(-1)", "binding_eV": {"HSE06": 0.62, "PBE0": 0.62, "r2SCAN": 0.69, "r2SCAN_in_the_large_cell": 0.72}}], "by_fermi_level_in_HSE06": [{"fermi_level": "the valence band's top", "reaction": "S_O(+2) + Cu_i(+2) + 2 e⁻ → S_O–Cu_i(+2)", "doubt": "Undecided, since in HSE06 it would move by -0.8 eV with the rearranged states that aren't counted.", "binding_eV": {"HSE06": -1.15}}, {"fermi_level": "mid-gap", "reaction": "S_O(0) + Cu_i(+1) → S_O–Cu_i(+1)", "binding_eV": {"HSE06": 0.51}}, {"fermi_level": "the conduction band's bottom", "reaction": "S_O(0) + Cu_i(-1) → S_O–Cu_i(-1)", "binding_eV": {"HSE06": 0.62}}], "between_neutral_defects_in_HSE06": {"binding_eV": {"HSE06": 0.62}, "with_their_carriers_in_the_crystal": []}}, "stable_charges_in_HSE06": [2, 1, -1], "charge_transition_levels": [{"transition": "(+2/+1)", "above_valence_band_eV": {"HSE06": 1.31, "PBE0": 1.7, "r2SCAN": 0.53, "r2SCAN_in_the_large_cell": 0.57}, "below_conduction_band_in_HSE06_eV": 6.47}, {"transition": "(+1/-1)", "above_valence_band_eV": {"HSE06": 5.8, "PBE0": 6.19, "r2SCAN": 4.86, "r2SCAN_in_the_large_cell": 4.88}, "below_conduction_band_in_HSE06_eV": 1.98}], "levels_of_metastable_charges_between": [{"transition": "(+1/0)", "above_valence_band_eV": {"HSE06": 6.35, "r2SCAN": 5.32}, "below_conduction_band_in_HSE06_eV": 1.43}, {"transition": "(0/-1)", "above_valence_band_eV": {"HSE06": 5.25, "r2SCAN": 4.39}, "below_conduction_band_in_HSE06_eV": 2.54}], "parts_alone": {"S_O": {"stable_charges_in_HSE06": [2, 1, 0], "charge_transition_levels": [{"transition": "(+2/+1)", "above_valence_band_eV": {"HSE06": 0.05, "PBE0": 0.44, "r2SCAN": -0.95, "r2SCAN_in_the_large_cell": -1.18}, "below_conduction_band_in_HSE06_eV": 7.74}, {"transition": "(+1/0)", "above_valence_band_eV": {"HSE06": 1.55, "PBE0": 1.94, "r2SCAN": 0.78, "r2SCAN_in_the_large_cell": 0.77}, "below_conduction_band_in_HSE06_eV": 6.23}], "levels_at_or_just_beyond_an_edge_in_HSE06": [{"transition": "(0/-1)", "above_valence_band_eV": {"HSE06": 8.1, "PBE0": 8.5, "r2SCAN": 7.15, "r2SCAN_in_the_large_cell": 7.15}, "below_conduction_band_in_HSE06_eV": -0.31, "below_conduction_band_in_PBE0_eV": 0.05}]}, "Cu_i": {"stable_charges_in_HSE06": [2, 1, -1], "charge_transition_levels": [{"transition": "(+2/+1)", "above_valence_band_eV": {"HSE06": 1.38, "PBE0": 1.76, "r2SCAN": 0.52, "r2SCAN_in_the_large_cell": 0.55}, "below_conduction_band_in_HSE06_eV": 6.41}, {"transition": "(+1/-1)", "above_valence_band_eV": {"HSE06": 5.85, "PBE0": 6.25, "r2SCAN": 4.95, "r2SCAN_in_the_large_cell": 4.97}, "below_conduction_band_in_HSE06_eV": 1.93}], "levels_of_metastable_charges_between": [{"transition": "(+1/0)", "above_valence_band_eV": {"HSE06": 6.47, "r2SCAN": 5.47}, "below_conduction_band_in_HSE06_eV": 1.32}, {"transition": "(0/-1)", "above_valence_band_eV": {"HSE06": 5.24, "r2SCAN": 4.44}, "below_conduction_band_in_HSE06_eV": 2.54}]}}, "states": [{"method": "HSE06", "charge": 3, "stable_for_fermi_levels_eV": null, "net_spin_μB": 0, "structure": "One S lies 0.55 Å from a 2-fold site of O, with 2 Si at 2.14 to 2.31 Å, 1 Cu at 2.22 Å and 1 O at 2.71 Å. One Cu lies between the sites, with 3 O at 1.85 to 2.04 Å and 1 S at 2.22 Å. Those two atoms are 2.22 Å apart.", "energy_eV": {"HSE06": -6960.042}, "of_which_Kumagai_Oba_correction_eV": 3.804}, {"method": "HSE06", "charge": 2, "stable_for_fermi_levels_eV": [0.0, 1.31], "net_spin_μB": 1, "structure": "One S lies 0.49 Å from a 2-fold site of O, with 2 Si at 2.09 to 2.16 Å and 1 Cu at 2.28 Å. One Cu lies between the sites, with 3 O at 1.94 to 2.09 Å and 1 S at 2.28 Å. Those two atoms are 2.28 Å apart. Its largest moments, in μB, are 0.67 on Cu and 0.13 on S.", "energy_eV": {"HSE06": -6961.433}, "of_which_Kumagai_Oba_correction_eV": 1.851, "nearest_atoms": ["S 0.39 0.87 -0.63", "Cu -0.39 -0.87 0.63", "O 1.28 -1.85 0.80", "O -2.09 0.04 0.32", "O -1.64 -1.44 2.21", "Si -1.59 1.50 -0.32", "Si 1.44 1.58 -2.38"], "next_state_found": {"method": "HSE06", "higher_by_eV": {"HSE06": 0.17}, "net_spin_μB": 1, "structure": "One Cu lies between the sites, with 3 O at 1.93 to 2.22 Å and 1 S at 2.17 Å. One S lies 0.67 Å from a 2-fold site of O, with 2 Si at 2.13 to 2.15 Å and 1 Cu at 2.17 Å. Those two atoms are 2.17 Å apart. Its largest moments, in μB, are 0.68 on Cu and 0.13 on S."}}, {"method": "HSE06", "charge": 1, "stable_for_fermi_levels_eV": [1.31, 5.8], "net_spin_μB": 0, "structure": "One Cu lies between the sites, with 3 O at 1.98 to 2.29 Å and 1 S at 2.15 Å. One S lies 0.51 Å from a 2-fold site of O, with 2 Si at 2.12 to 2.13 Å and 1 Cu at 2.15 Å. Those two atoms are 2.15 Å apart.", "energy_eV": {"HSE06": -6960.12}, "of_which_Kumagai_Oba_correction_eV": 0.565, "nearest_atoms": ["Cu -0.34 0.66 0.77", "S 0.34 -0.66 -0.77", "O -1.88 1.71 1.44", "Si -1.67 -1.21 -1.15", "Si 1.35 -1.47 0.92"], "next_state_found": {"method": "HSE06", "higher_by_eV": {"HSE06": 0.16}, "net_spin_μB": 0, "structure": "One S lies 0.55 Å from a 2-fold site of O, with 2 Si at 2.11 to 2.12 Å and 1 Cu at 2.27 Å. One Cu lies between the sites, with 4 O at 2.06 to 2.62 Å, 1 S at 2.27 Å and 2 Si at 2.64 to 2.65 Å. Those two atoms are 2.27 Å apart."}}, {"method": "HSE06", "charge": 0, "stable_for_fermi_levels_eV": null, "net_spin_μB": 1, "structure": "One Cu lies between the sites, with 2 O at 2.15 to 2.22 Å, 1 S at 2.22 Å and 1 Si at 2.26 Å. One S lies 0.79 Å from a 2-fold site of O, with 2 Si at 2.05 to 2.43 Å and 1 Cu at 2.22 Å. Those two atoms are 2.22 Å apart. Its largest moments, in μB, are 0.30 on Cu, 0.23 on S, 0.20 on Si and 0.11 on O.", "energy_eV": {"HSE06": -6953.77}, "of_which_Kumagai_Oba_correction_eV": 0}, {"method": "HSE06", "charge": -1, "stable_for_fermi_levels_eV": [5.8, 7.78], "net_spin_μB": 0, "structure": "One Si lies between the sites, with 3 O at 1.57 to 1.62 Å and 1 S at 2.12 Å. One O lies between the sites, with 2 Si at 1.57 to 1.77 Å. One Cu lies 0.97 Å from a 2-fold site of O, with 1 S at 2.19 Å, 1 Si at 2.20 Å and 2 O at 2.68 to 2.79 Å. One S lies 0.35 Å from a 2-fold site of O, with 2 Si at 2.12 to 2.13 Å and 1 Cu at 2.19 Å. A 4-fold site of Si is empty, 1.18 Å from the Si, 2.70 Å from the O and 1.84 Å from the Cu.", "energy_eV": {"HSE06": -6948.523}, "of_which_Kumagai_Oba_correction_eV": 0.093, "nearest_atoms": ["Si 0.94 0.00 -0.12", "O 1.69 -0.78 -1.24", "Cu -1.66 1.11 0.84", "S -1.00 -0.83 0.07", "O 0.87 1.55 -0.49", "O 1.48 -0.12 1.41", "Si 1.57 -1.45 -2.87", "Si -1.07 -2.11 -1.63", "Si -1.13 2.75 2.21"], "next_state_found": {"method": "HSE06", "higher_by_eV": {"HSE06": 0.16}, "net_spin_μB": 0, "structure": "One Si lies between the sites, with 3 O at 1.56 to 1.62 Å and 1 S at 2.13 Å. One O lies between the sites, with 2 Si at 1.56 to 1.80 Å. One Cu lies 0.90 Å from a 2-fold site of O, with 1 S at 2.18 Å, 1 Si at 2.20 Å and 3 O at 2.67 to 2.80 Å. One S lies on a 2-fold site of O, with 2 Si at 2.10 to 2.13 Å and 1 Cu at 2.18 Å. A 4-fold site of Si is empty, 1.34 Å from the Si, 2.83 Å from the O and 1.69 Å from the Cu."}}, {"method": "HSE06", "charge": -2, "stable_for_fermi_levels_eV": null, "net_spin_μB": 1, "structure": "One S lies between the sites, with 1 Si at 2.02 Å and 1 Cu at 2.28 Å. One Cu lies between the sites, with 4 Si at 2.19 to 2.70 Å, 1 S at 2.28 Å and 2 O at 2.55 to 2.71 Å. A 2-fold site of O is empty, 1.23 Å from the S and 1.27 Å from the Cu. Those two atoms are 2.28 Å apart. Of the host's other atoms, these have drawn together: Si–Si from 3.06 to 2.49 Å. Its largest moments, in μB, are 0.29 on Cu and 0.24 on Si.", "energy_eV": {"HSE06": -6939.728}, "of_which_Kumagai_Oba_correction_eV": 0.928}, {"method": "HSE06", "charge": -3, "stable_for_fermi_levels_eV": null, "net_spin_μB": 0, "structure": "One Cu lies between the sites, with 2 Si at 2.27 to 2.30 Å, 1 S at 2.78 Å and 2 O at 2.80 Å. One S lies between the sites, with 3 Si at 2.03 to 2.63 Å and 1 Cu at 2.78 Å. A 2-fold site of O is empty, 1.53 Å from the Cu and 1.45 Å from the S. Those two atoms are 2.78 Å apart.", "energy_eV": {"HSE06": -6931.871}, "of_which_Kumagai_Oba_correction_eV": 2.239}], "search": {"charges_tried": [-3, -2, -1, 0, 1, 2, 3], "r2SCAN_relaxations_in_the_small_cell": 427, "r2SCAN_relaxations_in_the_main_cell": 55, "HSE06_relaxations": 28}, "host_crystal": {"lattice": "relaxed in r²SCAN", "primitive_cell_Å": ["4.9208 0.0000 0.0000", "-2.4604 4.2615 0.0000", "0.0000 0.0000 5.4165"], "atoms_Å": ["Si 2.3079 0.0000 3.6110", "Si -1.1539 1.9987 1.8055", "Si 1.3064 2.2628 0.0000", "O -1.0889 3.1153 2.9720", "O 0.3069 1.7608 1.1665", "O 0.7820 3.6469 4.7775", "O 3.2424 0.6146 2.4444", "O 1.3715 1.1462 4.2499", "O 2.7673 2.5007 0.6389"], "static_permittivity_in_r2SCAN_xx_yy_zz": [4.4, 4.4, 4.6], "supercells": {"small": {"atoms": 72, "nearest_image_Å": 10.1}, "main": {"atoms": 144, "nearest_image_Å": 13, "matrix": [[-2, 1, 0], [-2, -3, 0], [2, 1, 2]], "k_point": [0.23, -0.23, -0.25]}, "large": {"atoms": 288, "nearest_image_Å": 16.9}}}, "notes_on_the_results": {"notes_with_values_in_HSE06_unless_they_name_another_method": ["S_O–Cu_i(+2) was, in r²SCAN, 0.45 eV lower with its parts further apart, which isn't counted.", "S_O–Cu_i(-1) has more of the host's atoms off their sites than at +1, so its further carriers may be held by the rearranged host as much as by the defect.", "S_O(+2) moves, in r²SCAN, by +0.23 eV in the large cell, so its energy isn't converged with the size.", "As the cell gives it, S_O would also take the charge -2 within 0.3 eV of the conduction band. That isn't counted, as those electrons may be the host's own, and so may those of any level as near to that band.", "S_O(-2) has a state in which atoms of the host have left their sites to take the further electrons, which isn't counted. It would lie under the more positive charges for a Fermi level above 7.66 eV.", "S_O(+2) has a state in which atoms of the host have joined or left their sites, which isn't counted, whether the host or a guest holds the further holes. It would lie under the less positive charges for a Fermi level below 0.45 eV. The state that is given lies 0.40 eV above it.", "S_O(+3) has a state in which atoms of the host have joined or left their sites, which isn't counted, whether the host or a guest holds the further holes. It would lie under the less positive charges for a Fermi level below 0.45 eV.", "S_O(+4) has a state in which atoms of the host have joined or left their sites, which isn't counted, whether the host or a guest holds the further holes. It would lie under the less positive charges for a Fermi level below 0.17 eV.", "Cu_i(-1) has more of the host's atoms off their sites than at +1, so its further carriers may be held by the rearranged host as much as by the defect."]}, "run_times": ["search of many r²SCAN relaxations, four at a time, in the small cell, 10 runs (72 to 73 atoms): 635 to 1,493 s each on 16 vCPUs (AMD EPYC).", "r²SCAN relaxation, in the main cell, 56 runs: 29 to 307 s each on 8 vCPUs (AMD EPYC, Intel Xeon).", "HSE06 band edges, in the primitive cell (9 atoms): 14 s on 32 vCPUs (AMD EPYC).", "r²SCAN band edges, in the primitive cell, 2 runs (9 atoms): 5 to 16 s each on 32 vCPUs (AMD EPYC).", "HSE06 relaxation, in the main cell, 29 runs: 5 to 17 s each on one H100.", "r²SCAN relaxation, in the large cell: 27 s on 32 vCPUs (AMD EPYC).", "r²SCAN relaxation, in the large cell, 3 runs: 6 to 9 s each on one H100.", "PBE0 relaxation, in the main cell, 4 runs: 5 to 8 s each on one H100.", "PBE0 band edges, in the primitive cell (9 atoms): 12 s on 32 vCPUs (AMD EPYC)."]}